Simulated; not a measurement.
{"material": "amorphous Si₀.₈Al₀.₂O₀.₄₂N₀.₉₉ on GaN", "family": "amorphous insulators on GaN and silicon carbide", "design": {"channel": "GaN", "host": "Si", "guest": "Al", "share": 0.2, "nitrogen": 0.7}, "what": "one periodic stack of amorphous Si₀.₈Al₀.₂O₀.₄₂N₀.₉₉ and GaN(0001), with two interfaces", "formula": "Al11Ga120H18N179O25Si44", "method": "Quenched from the melt with the learned potential PET-MAD, and partly relaxed in r²SCAN with the channel's inner planes held. The barriers use this stack's line-up, HSE06 edges for the channel, and dielectric-dependent PBE0 edges for the vibrating glass. The channel is two mirrored halves, whose backs are capped with hydrogen and face each other across a gap.", "check_against_measurements": {"summary": "Barriers for holes were compared with 18 photoemission values from three groups, mostly of simple oxides on GaN. A change of insulator within one group's values was 0.63 eV off, against 1.03 eV for predicting no change, but among the metal oxides alone it was hardly better than predicting no change. Barriers for electrons failed the same check (1.6 eV off, no better than no change), and oxynitrides, the interface's own dipole and the other properties are unchecked.", "properties": {"barrier for holes": {"bar": "missed, with an error in a change of 0.63 eV, where 0.5 was allowed and predicting no change gives 1.03", "least_change_taken_as_resolved": "0.65 eV"}}, "failed": {"barrier for electrons": "an error in a change of 1.63 eV, against a bar of 0.50 and 1.60 for predicting no change"}}, "known_limit": "Against 12 measured cases on GaN and SiC, ten of this method's conduction edges were within about 0.8 eV, as often high as low. MgO's was about 3 eV too low, and that of an oxide of Al and Ti 1.5 eV too high. So a change in the barrier for electrons between insulators was no better than predicting none.", "caveats": ["By our own rule, a cell is partly crystallised if its cations' strongest Bragg peak is over half a perfect crystal's. Glassy ones have 0.15 to 0.4 of it, and some lie between.", "The hybrid's gaps of these glasses can miss those of real films by about 2 eV either way. Silica's is 9.9 eV against a measured 8.9 (Afanas'ev and Stesmans, 2000), and MgO's barriers on GaN are 2.3 eV for holes and 0.1 for electrons, against a measured 1.2 and 2.8 (Supardan and colleagues, 2019)."], "against_photoemission": "This very pair wasn't compared. In the check's Si₃N₄ on GaN, the barrier for holes is 0.53 eV above one group's measured value. Nitrogen moves the valence edge, and this design may miss by another amount.", "quench_ps": 13.8, "partly_crystallised": false, "strongest_bragg_peak_of_the_cations": 0.176, "barriers_ev": {"electrons": 2.51, "holes": -0.164}, "r2scan_gap_at_one_k_point_ev": 0.931, "largest_force_left_ev_angstrom": 0.126, "structure_from_learned_potential": {"lattice_angstrom": [[9.567, 5.524, 0.0], [-9.567, 5.524, 0.0], [0.0, 0.0, 45.389]], "sites_fractional": [["Ga", 0.011, 0.5074, 0.6175], ["Ga", 0.1751, 0.842, 0.6149], ["Ga", 0.0081, 0.0014, 0.6165], ["Ga", 0.1694, 0.3361, 0.618], ["Ga", 0.3381, 0.6762, 0.6094], ["Ga", 0.346, 0.1688, 0.6196], ["Ga", 0.5118, 0.4969, 0.6158], ["Ga", 0.6726, 0.8284, 0.6188], ["Ga", 0.5276, 0.0024, 0.6215], ["Ga", 0.681, 0.3307, 0.6218], ["Ga", 0.841, 0.6664, 0.6166], ["Ga", 0.8469, 0.1683, 0.6234], ["N", 0.1687, 0.6727, 0.6011], ["N", 0.3528, 0.0042, 0.6049], ["N", 0.176, 0.1711, 0.605], ["N", 0.3417, 0.5034, 0.6037], ["N", 0.5132, 0.8383, 0.603], ["N", 0.5126, 0.3305, 0.6049], ["N", 0.6735, 0.6664, 0.6023], ["N", 0.8396, 0.0003, 0.6059], ["N", 0.6823, 0.1688, 0.6052], ["N", 0.8407, 0.498, 0.6039], ["N", 0.0053, 0.8367, 0.6027], ["N", 0.0064, 0.3385, 0.6041], ["Ga", 0.1644, 0.6666, 0.5589], ["Ga", 0.3376, 0.0014, 0.5616], ["Ga", 0.1682, 0.1674, 0.5612], ["Ga", 0.3341, 0.4986, 0.5602], ["Ga", 0.5041, 0.8372, 0.56], ["Ga", 0.5023, 0.3321, 0.5614], ["Ga", 0.6676, 0.6674, 0.5603], ["Ga", 0.8339, 0.0011, 0.5619], ["Ga", 0.6691, 0.1675, 0.5622], ["Ga", 0.8332, 0.4985, 0.5612], ["Ga", 0.9998, 0.8334, 0.56], ["Ga", 0.9995, 0.3334, 0.5614], ["N", 0.0, 0.5, 0.5468], ["N", 0.1667, 0.8333, 0.5468], ["N", 0.0, 0.0, 0.5468], ["N", 0.1667, 0.3333, 0.5468], ["N", 0.3333, 0.6667, 0.5468], ["N", 0.3333, 0.1667, 0.5468], ["N", 0.5, 0.5, 0.5468], ["N", 0.6667, 0.8333, 0.5468], ["N", 0.5, 0.0, 0.5468], ["N", 0.6667, 0.3333, 0.5468], ["N", 0.8333, 0.6667, 0.5468], ["N", 0.8333, 0.1667, 0.5468], ["Ga", 0.0, 0.5, 0.5037], ["Ga", 0.1667, 0.8333, 0.5037], ["Ga", 0.0, 0.0, 0.5037], ["Ga", 0.1667, 0.3333, 0.5037], ["Ga", 0.3333, 0.6667, 0.5037], ["Ga", 0.3333, 0.1667, 0.5037], ["Ga", 0.5, 0.5, 0.5037], ["Ga", 0.6667, 0.8333, 0.5037], ["Ga", 0.5, 0.0, 0.5037], ["Ga", 0.6667, 0.3333, 0.5037], ["Ga", 0.8333, 0.6667, 0.5037], ["Ga", 0.8333, 0.1667, 0.5037], ["N", 0.1667, 0.6667, 0.4896], ["N", 0.3333, 1.0, 0.4896], ["N", 0.1667, 0.1667, 0.4896], ["N", 0.3333, 0.5, 0.4896], ["N", 0.5, 0.8333, 0.4896], ["N", 0.5, 0.3333, 0.4896], ["N", 0.6667, 0.6667, 0.4896], ["N", 0.8333, 1.0, 0.4896], ["N", 0.6667, 0.1667, 0.4896], ["N", 0.8333, 0.5, 0.4896], ["N", 0.0, 0.8333, 0.4896], ["N", 1.0, 0.3333, 0.4896], ["Ga", 0.1667, 0.6667, 0.4465], ["Ga", 0.3333, 1.0, 0.4465], ["Ga", 0.1667, 0.1667, 0.4465], ["Ga", 0.3333, 0.5, 0.4465], ["Ga", 0.5, 0.8333, 0.4465], ["Ga", 0.5, 0.3333, 0.4465], ["Ga", 0.6667, 0.6667, 0.4465], ["Ga", 0.8333, 1.0, 0.4465], ["Ga", 0.6667, 0.1667, 0.4465], ["Ga", 0.8333, 0.5, 0.4465], ["Ga", 0.0, 0.8333, 0.4465], ["Ga", 1.0, 0.3333, 0.4465], ["N", 0.0, 0.5, 0.4324], ["N", 0.1667, 0.8333, 0.4324], ["N", 0.0, 0.0, 0.4324], ["N", 0.1667, 0.3333, 0.4324], ["N", 0.3333, 0.6667, 0.4324], ["N", 0.3333, 0.1667, 0.4324], ["N", 0.5, 0.5, 0.4324], ["N", 0.6667, 0.8333, 0.4324], ["N", 0.5, 0.0, 0.4324], ["N", 0.6667, 0.3333, 0.4324], ["N", 0.8333, 0.6667, 0.4324], ["N", 0.8333, 0.1667, 0.4324], ["Ga", 0.0, 0.5, 0.3893], ["Ga", 0.1667, 0.8333, 0.3893], ["Ga", 0.0, 0.0, 0.3893], ["Ga", 0.1667, 0.3333, 0.3893], ["Ga", 0.3333, 0.6667, 0.3893], ["Ga", 0.3333, 0.1667, 0.3893], ["Ga", 0.5, 0.5, 0.3893], ["Ga", 0.6667, 0.8333, 0.3893], ["Ga", 0.5, 0.0, 0.3893], ["Ga", 0.6667, 0.3333, 0.3893], ["Ga", 0.8333, 0.6667, 0.3893], ["Ga", 0.8333, 0.1667, 0.3893], ["N", 0.1667, 0.6667, 0.3752], ["N", 0.3333, 1.0, 0.3752], ["N", 0.1667, 0.1667, 0.3752], ["N", 0.3333, 0.5, 0.3752], ["N", 0.5, 0.8333, 0.3752], ["N", 0.5, 0.3333, 0.3752], ["N", 0.6667, 0.6667, 0.3752], ["N", 0.8333, 1.0, 0.3752], ["N", 0.6667, 0.1667, 0.3752], ["N", 0.8333, 0.5, 0.3752], ["N", 0.0, 0.8333, 0.3752], ["N", 1.0, 0.3333, 0.3752], ["H", 0.3333, 1.0, 0.3527], ["H", 0.1667, 0.1667, 0.3527], ["H", 0.3333, 0.5, 0.3527], ["H", 0.5, 0.8333, 0.3527], ["H", 0.6667, 0.6667, 0.3527], ["H", 0.6667, 0.1667, 0.3527], ["H", 0.8333, 0.5, 0.3527], ["H", 0.0, 0.8333, 0.3527], ["H", 1.0, 0.3333, 0.3527], ["Ga", 0.9951, 0.5011, 0.0], ["Ga", 0.1639, 0.8392, 0.9978], ["Ga", 0.9955, 0.0027, 0.0024], ["Ga", 0.161, 0.3332, 0.9995], ["Ga", 0.3231, 0.6573, 0.9999], ["Ga", 0.3274, 0.1661, 0.9964], ["Ga", 0.4941, 0.4964, 0.0001], ["Ga", 0.6695, 0.8297, 0.9999], ["Ga", 0.4961, 0.9963, 0.006], ["Ga", 0.6643, 0.3277, 0.9983], ["Ga", 0.8293, 0.662, 0.0038], ["Ga", 0.8228, 0.1607, 0.9977], ["N", 0.1653, 0.6707, 0.0139], ["N", 0.3313, 0.0016, 0.0135], ["N", 0.1646, 0.168, 0.0145], ["N", 0.3276, 0.4976, 0.0145], ["N", 0.4953, 0.8261, 0.0113], ["N", 0.4967, 0.3287, 0.0124], ["N", 0.6621, 0.6625, 0.0158], ["N", 0.8285, 0.0, 0.0153], ["N", 0.6609, 0.1628, 0.0149], ["N", 0.8273, 0.4945, 0.0156], ["N", 0.997, 0.8344, 0.0135], ["N", 0.9912, 0.3301, 0.0126], ["Ga", 0.1662, 0.6672, 0.0569], ["Ga", 0.3315, 0.0009, 0.0573], ["Ga", 0.1675, 0.1677, 0.0571], ["Ga", 0.3326, 0.4992, 0.0574], ["Ga", 0.4996, 0.8309, 0.0574], ["Ga", 0.4998, 0.3323, 0.0561], ["Ga", 0.6657, 0.6658, 0.0579], ["Ga", 0.8329, 0.0006, 0.0576], ["Ga", 0.6681, 0.1682, 0.0579], ["Ga", 0.8326, 0.4985, 0.0578], ["Ga", 0.0002, 0.8338, 0.0574], ["Ga", 0.9988, 0.3327, 0.0564], ["N", 0.0, 0.5, 0.0713], ["N", 0.1667, 0.8333, 0.0713], ["N", 0.0, 0.0, 0.0713], ["N", 0.1667, 0.3333, 0.0713], ["N", 0.3333, 0.6667, 0.0713], ["N", 0.3333, 0.1667, 0.0713], ["N", 0.5, 0.5, 0.0713], ["N", 0.6667, 0.8333, 0.0713], ["N", 0.5, 0.0, 0.0713], ["N", 0.6667, 0.3333, 0.0713], ["N", 0.8333, 0.6667, 0.0713], ["N", 0.8333, 0.1667, 0.0713], ["Ga", 0.0, 0.5, 0.1144], ["Ga", 0.1667, 0.8333, 0.1144], ["Ga", 0.0, 0.0, 0.1144], ["Ga", 0.1667, 0.3333, 0.1144], ["Ga", 0.3333, 0.6667, 0.1144], ["Ga", 0.3333, 0.1667, 0.1144], ["Ga", 0.5, 0.5, 0.1144], ["Ga", 0.6667, 0.8333, 0.1144], ["Ga", 0.5, 0.0, 0.1144], ["Ga", 0.6667, 0.3333, 0.1144], ["Ga", 0.8333, 0.6667, 0.1144], ["Ga", 0.8333, 0.1667, 0.1144], ["N", 0.1667, 0.6667, 0.1285], ["N", 0.3333, 1.0, 0.1285], ["N", 0.1667, 0.1667, 0.1285], ["N", 0.3333, 0.5, 0.1285], ["N", 0.5, 0.8333, 0.1285], ["N", 0.5, 0.3333, 0.1285], ["N", 0.6667, 0.6667, 0.1285], ["N", 0.8333, 1.0, 0.1285], ["N", 0.6667, 0.1667, 0.1285], ["N", 0.8333, 0.5, 0.1285], ["N", 0.0, 0.8333, 0.1285], ["N", 1.0, 0.3333, 0.1285], ["Ga", 0.1667, 0.6667, 0.1717], ["Ga", 0.3333, 1.0, 0.1717], ["Ga", 0.1667, 0.1667, 0.1717], ["Ga", 0.3333, 0.5, 0.1717], ["Ga", 0.5, 0.8333, 0.1717], ["Ga", 0.5, 0.3333, 0.1717], ["Ga", 0.6667, 0.6667, 0.1717], ["Ga", 0.8333, 1.0, 0.1717], ["Ga", 0.6667, 0.1667, 0.1717], ["Ga", 0.8333, 0.5, 0.1717], ["Ga", 0.0, 0.8333, 0.1717], ["Ga", 1.0, 0.3333, 0.1717], ["N", 0.0, 0.5, 0.1858], ["N", 0.1667, 0.8333, 0.1858], ["N", 0.0, 0.0, 0.1858], ["N", 0.1667, 0.3333, 0.1858], ["N", 0.3333, 0.6667, 0.1858], ["N", 0.3333, 0.1667, 0.1858], ["N", 0.5, 0.5, 0.1858], ["N", 0.6667, 0.8333, 0.1858], ["N", 0.5, 0.0, 0.1858], ["N", 0.6667, 0.3333, 0.1858], ["N", 0.8333, 0.6667, 0.1858], ["N", 0.8333, 0.1667, 0.1858], ["Ga", 0.0, 0.5, 0.2289], ["Ga", 0.1667, 0.8333, 0.2289], ["Ga", 0.0, 0.0, 0.2289], ["Ga", 0.1667, 0.3333, 0.2289], ["Ga", 0.3333, 0.6667, 0.2289], ["Ga", 0.3333, 0.1667, 0.2289], ["Ga", 0.5, 0.5, 0.2289], ["Ga", 0.6667, 0.8333, 0.2289], ["Ga", 0.5, 0.0, 0.2289], ["Ga", 0.6667, 0.3333, 0.2289], ["Ga", 0.8333, 0.6667, 0.2289], ["Ga", 0.8333, 0.1667, 0.2289], ["N", 0.1667, 0.6667, 0.243], ["N", 0.3333, 1.0, 0.243], ["N", 0.1667, 0.1667, 0.243], ["N", 0.3333, 0.5, 0.243], ["N", 0.5, 0.8333, 0.243], ["N", 0.5, 0.3333, 0.243], ["N", 0.6667, 0.6667, 0.243], ["N", 0.8333, 1.0, 0.243], ["N", 0.6667, 0.1667, 0.243], ["N", 0.8333, 0.5, 0.243], ["N", 0.0, 0.8333, 0.243], ["N", 1.0, 0.3333, 0.243], ["H", 0.3333, 1.0, 0.2655], ["H", 0.1667, 0.1667, 0.2655], ["H", 0.3333, 0.5, 0.2655], ["H", 0.5, 0.8333, 0.2655], ["H", 0.6667, 0.6667, 0.2655], ["H", 0.6667, 0.1667, 0.2655], ["H", 0.8333, 0.5, 0.2655], ["H", 0.0, 0.8333, 0.2655], ["H", 1.0, 0.3333, 0.2655], ["N", 0.5584, 0.68, 0.7644], ["Si", 0.5436, 0.0131, 0.8865], ["O", 0.238, 0.004, 0.8312], ["Si", 0.1528, 0.1741, 0.9462], ["N", 0.6592, 0.6334, 0.8124], ["Si", 0.707, 0.1913, 0.9353], ["Si", 0.4252, 0.3277, 0.7733], ["N", 0.2924, 0.7697, 0.6993], ["Si", 0.6295, 0.856, 0.7541], ["N", 0.2519, 0.0151, 0.7089], ["N", 0.5501, 0.821, 0.828], ["Si", 0.2027, 0.4626, 0.9345], ["Si", 0.404, 0.1729, 0.693], ["Si", 0.9698, 0.5095, 0.7367], ["N", 0.4775, 0.3312, 0.708], ["N", 0.8241, 0.6867, 0.8649], ["N", 0.0837, 0.7312, 0.8561], ["Si", 0.2473, 0.01, 0.7489], ["Si", 0.744, 0.5794, 0.8358], ["Si", 0.1784, 0.9849, 0.6724], ["N", 0.5455, 0.1084, 0.9174], ["Si", 0.6657, 0.6109, 0.7758], ["Si", 0.246, 0.6162, 0.8209], ["O", 0.766, 0.1846, 0.7115], ["O", 0.8512, 0.9846, 0.9114], ["N", 0.3836, 0.9126, 0.8664], ["O", 0.847, 0.5097, 0.7136], ["O", 0.8362, 0.9785, 0.6961], ["N", 0.9497, 0.2072, 0.6601], ["N", 0.0642, 0.6706, 0.7522], ["N", 0.7134, 0.3279, 0.9577], ["Si", 0.883, 0.2655, 0.7365], ["O", 0.3765, 0.5451, 0.7002], ["N", 0.0914, 0.9346, 0.7683], ["Si", 0.6713, 0.9862, 0.8218], ["O", 0.5664, 0.8857, 0.8969], ["N", 0.3046, 0.6431, 0.7525], ["Si", 0.3481, 0.5136, 0.8743], ["Si", 0.9861, 0.0694, 0.8899], ["Si", 0.4847, 0.4768, 0.6955], ["Si", 0.8345, 0.2189, 0.8683], ["Si", 0.3782, 0.5622, 0.77], ["Si", 0.9903, 0.8112, 0.8705], ["O", 0.8254, 0.6826, 0.7643], ["O", 0.0809, 0.4593, 0.9132], ["N", 0.7633, 0.0979, 0.9581], ["N", 0.9924, 0.5461, 0.9598], ["Al", 0.4897, 0.7825, 0.8665], ["N", 0.3184, 0.1398, 0.6603], ["O", 0.4572, 0.3308, 0.9137], ["Al", 0.2029, 0.0701, 0.8002], ["Si", 0.8358, 0.0544, 0.7785], ["N", 0.7265, 0.8265, 0.9603], ["N", 0.6562, 0.7876, 0.6601], ["Si", 0.8232, 0.9893, 0.946], ["N", 0.2648, 0.021, 0.8987], ["N", 0.5743, 0.8545, 0.7178], ["N", 0.0056, 0.9746, 0.8612], ["N", 0.8397, 0.5108, 0.9098], ["Si", 0.6764, 0.6637, 0.9485], ["N", 0.7195, 0.3202, 0.6635], ["O", 0.2533, 0.6104, 0.9568], ["O", 0.3184, 0.6835, 0.6508], ["Al", 0.0503, 0.3847, 0.6768], ["N", 0.3142, 0.3599, 0.8581], ["N", 0.8472, 0.0319, 0.8147], ["Si", 0.226, 0.7471, 0.8745], ["Si", 0.73, 0.5549, 0.8895], ["O", 0.0078, 0.8286, 0.9073], ["N", 0.4216, 0.3354, 0.8118], ["O", 0.4451, 0.1877, 0.8601], ["N", 0.5107, 0.6279, 0.8632], ["Si", 0.194, 0.7093, 0.6686], ["O", 0.7939, 0.6185, 0.9619], ["O", 0.038, 0.0017, 0.6613], ["Al", 0.9478, 0.9746, 0.7278], ["N", 0.1677, 0.3296, 0.9577], ["N", 0.5044, 0.5118, 0.6576], ["N", 0.3122, 0.3914, 0.7592], ["N", 0.5941, 0.4438, 0.7632], ["N", 0.1935, 0.7369, 0.9108], ["Si", 0.9839, 0.7743, 0.7522], ["N", 0.1758, 0.8362, 0.9569], ["Si", 0.6842, 0.6541, 0.6705], ["N", 0.3395, 0.4995, 0.9117], ["N", 0.8212, 0.2447, 0.9063], ["Si", 0.3174, 0.0269, 0.8622], ["Si", 0.9929, 0.0931, 0.8366], ["Si", 0.5343, 0.6611, 0.8269], ["Al", 0.6645, 0.4627, 0.7261], ["Si", 0.4745, 0.4749, 0.9252], ["N", 0.1318, 0.1868, 0.8128], ["O", 0.9646, 0.8279, 0.7198], ["N", 0.0387, 0.5424, 0.6627], ["N", 0.6419, 0.0242, 0.6612], ["O", 0.2031, 0.4037, 0.6577], ["N", 0.6573, 0.9898, 0.7794], ["N", 0.1647, 0.8381, 0.6568], ["Si", 0.6671, 0.9105, 0.6843], ["Si", 0.9243, 0.4201, 0.8988], ["O", 0.8091, 0.9196, 0.7545], ["N", 0.9635, 0.1748, 0.8653], ["N", 0.6429, 0.6004, 0.9138], ["O", 0.0869, 0.5063, 0.8145], ["N", 0.6302, 0.4498, 0.8597], ["Si", 0.3665, 0.9351, 0.7129], ["Si", 0.1478, 0.6749, 0.9457], ["O", 0.1182, 0.1606, 0.9114], ["N", 0.3512, 0.5441, 0.8092], ["N", 0.5124, 0.5396, 0.9605], ["N", 0.8138, 0.6355, 0.6569], ["Al", 0.1338, 0.2912, 0.7404], ["Al", 0.3932, 0.6998, 0.7174], ["Si", 0.4645, 0.336, 0.8495], ["O", 0.8463, 0.5489, 0.8162], ["N", 0.0369, 0.4035, 0.7191], ["Al", 0.8525, 0.507, 0.6732], ["O", 0.8566, 0.3751, 0.7563], ["N", 0.6478, 0.6002, 0.7062], ["O", 0.2731, 0.7529, 0.801], ["Al", 0.3636, 0.5556, 0.6604], ["N", 0.9102, 0.3975, 0.8619], ["N", 0.5008, 0.0935, 0.6992], ["Si", 0.2759, 0.3438, 0.8214], ["Si", 0.6646, 0.1654, 0.6825], ["Si", 0.9863, 0.1049, 0.6805], ["N", 0.674, 0.0875, 0.8537], ["Si", 0.2414, 0.7447, 0.7653], ["Al", 0.9773, 0.5442, 0.8364], ["N", 0.3336, 0.1552, 0.7681], ["Al", 0.4016, 0.1574, 0.9226], ["Si", 0.8302, 0.497, 0.9473], ["N", 0.3291, 0.9104, 0.7501], ["N", 0.2854, 0.146, 0.9559], ["Si", 0.1667, 0.878, 0.9199], ["N", 0.9515, 0.1912, 0.7584], ["N", 0.0839, 0.1524, 0.7116], ["O", 0.9919, 0.0478, 0.9609], ["N", 0.2791, 0.632, 0.8598]]}, "structure_after_r2scan": {"lattice_angstrom": [[9.567, 5.524, 0.0], [-9.567, 5.524, 0.0], [0.0, 0.0, 45.389]], "sites_fractional": [["Ga", 0.008, 0.507, 0.6179], ["Ga", 0.1728, 0.8416, 0.6152], ["Ga", 0.0051, 0.0007, 0.6168], ["Ga", 0.1665, 0.3348, 0.6179], ["Ga", 0.3358, 0.6762, 0.6099], ["Ga", 0.3427, 0.1674, 0.6197], ["Ga", 0.5088, 0.4964, 0.6163], ["Ga", 0.6704, 0.8274, 0.6191], ["Ga", 0.5265, 0.0015, 0.6225], ["Ga", 0.6778, 0.3289, 0.622], ["Ga", 0.8376, 0.6652, 0.6172], ["Ga", 0.8453, 0.168, 0.6232], ["N", 0.1663, 0.6721, 0.6013], ["N", 0.3504, 0.0035, 0.6051], ["N", 0.173, 0.1701, 0.6049], ["N", 0.339, 0.503, 0.6039], ["N", 0.5111, 0.8375, 0.6033], ["N", 0.5097, 0.33, 0.6051], ["N", 0.6709, 0.6652, 0.6025], ["N", 0.8374, 0.9996, 0.6057], ["N", 0.6801, 0.1677, 0.6054], ["N", 0.8379, 0.4972, 0.6041], ["N", 0.0027, 0.8361, 0.6028], ["N", 0.0043, 0.3386, 0.6041], ["Ga", 0.1641, 0.6665, 0.5591], ["Ga", 0.3377, 0.0014, 0.5619], ["Ga", 0.1679, 0.1673, 0.5613], ["Ga", 0.3339, 0.4988, 0.5604], ["Ga", 0.504, 0.8374, 0.5604], ["Ga", 0.5021, 0.3321, 0.5616], ["Ga", 0.6674, 0.6672, 0.5605], ["Ga", 0.8336, 0.0009, 0.562], ["Ga", 0.6687, 0.1671, 0.5624], ["Ga", 0.833, 0.4985, 0.5614], ["Ga", 0.9994, 0.8333, 0.5602], ["Ga", 0.9993, 0.3336, 0.5614], ["N", 0.0, 0.5, 0.5468], ["N", 0.1667, 0.8333, 0.5468], ["N", 0.0, 0.0, 0.5468], ["N", 0.1667, 0.3333, 0.5468], ["N", 0.3333, 0.6667, 0.5468], ["N", 0.3333, 0.1667, 0.5468], ["N", 0.5, 0.5, 0.5468], ["N", 0.6667, 0.8333, 0.5468], ["N", 0.5, 0.0, 0.5468], ["N", 0.6667, 0.3333, 0.5468], ["N", 0.8333, 0.6667, 0.5468], ["N", 0.8333, 0.1667, 0.5468], ["Ga", 0.0, 0.5, 0.5037], ["Ga", 0.1667, 0.8333, 0.5037], ["Ga", 0.0, 0.0, 0.5037], ["Ga", 0.1667, 0.3333, 0.5037], ["Ga", 0.3333, 0.6667, 0.5037], ["Ga", 0.3333, 0.1667, 0.5037], ["Ga", 0.5, 0.5, 0.5037], ["Ga", 0.6667, 0.8333, 0.5037], ["Ga", 0.5, 0.0, 0.5037], ["Ga", 0.6667, 0.3333, 0.5037], ["Ga", 0.8333, 0.6667, 0.5037], ["Ga", 0.8333, 0.1667, 0.5037], ["N", 0.1667, 0.6667, 0.4896], ["N", 0.3333, 1.0, 0.4896], ["N", 0.1667, 0.1667, 0.4896], ["N", 0.3333, 0.5, 0.4896], ["N", 0.5, 0.8333, 0.4896], ["N", 0.5, 0.3333, 0.4896], ["N", 0.6667, 0.6667, 0.4896], ["N", 0.8333, 1.0, 0.4896], ["N", 0.6667, 0.1667, 0.4896], ["N", 0.8333, 0.5, 0.4896], ["N", 0.0, 0.8333, 0.4896], ["N", 1.0, 0.3333, 0.4896], ["Ga", 0.1667, 0.6667, 0.4465], ["Ga", 0.3333, 1.0, 0.4465], ["Ga", 0.1667, 0.1667, 0.4465], ["Ga", 0.3333, 0.5, 0.4465], ["Ga", 0.5, 0.8333, 0.4465], ["Ga", 0.5, 0.3333, 0.4465], ["Ga", 0.6667, 0.6667, 0.4465], ["Ga", 0.8333, 1.0, 0.4465], ["Ga", 0.6667, 0.1667, 0.4465], ["Ga", 0.8333, 0.5, 0.4465], ["Ga", 0.0, 0.8333, 0.4465], ["Ga", 1.0, 0.3333, 0.4465], ["N", 0.0, 0.5, 0.4324], ["N", 0.1667, 0.8333, 0.4324], ["N", 0.0, 0.0, 0.4324], ["N", 0.1667, 0.3333, 0.4324], ["N", 0.3333, 0.6667, 0.4324], ["N", 0.3333, 0.1667, 0.4324], ["N", 0.5, 0.5, 0.4324], ["N", 0.6667, 0.8333, 0.4324], ["N", 0.5, 0.0, 0.4324], ["N", 0.6667, 0.3333, 0.4324], ["N", 0.8333, 0.6667, 0.4324], ["N", 0.8333, 0.1667, 0.4324], ["Ga", 0.0, 0.5, 0.3893], ["Ga", 0.1667, 0.8333, 0.3893], ["Ga", 0.0, 0.0, 0.3893], ["Ga", 0.1667, 0.3333, 0.3893], ["Ga", 0.3333, 0.6667, 0.3893], ["Ga", 0.3333, 0.1667, 0.3893], ["Ga", 0.5, 0.5, 0.3893], ["Ga", 0.6667, 0.8333, 0.3893], ["Ga", 0.5, 0.0, 0.3893], ["Ga", 0.6667, 0.3333, 0.3893], ["Ga", 0.8333, 0.6667, 0.3893], ["Ga", 0.8333, 0.1667, 0.3893], ["N", 0.1667, 0.6667, 0.3752], ["N", 0.3333, 1.0, 0.3752], ["N", 0.1667, 0.1667, 0.3752], ["N", 0.3333, 0.5, 0.3752], ["N", 0.5, 0.8333, 0.3752], ["N", 0.5, 0.3333, 0.3752], ["N", 0.6667, 0.6667, 0.3752], ["N", 0.8333, 1.0, 0.3752], ["N", 0.6667, 0.1667, 0.3752], ["N", 0.8333, 0.5, 0.3752], ["N", 0.0, 0.8333, 0.3752], ["N", 1.0, 0.3333, 0.3752], ["H", 0.3333, 1.0, 0.3527], ["H", 0.1667, 0.1667, 0.3527], ["H", 0.3333, 0.5, 0.3527], ["H", 0.5, 0.8333, 0.3527], ["H", 0.6667, 0.6667, 0.3527], ["H", 0.6667, 0.1667, 0.3527], ["H", 0.8333, 0.5, 0.3527], ["H", 0.0, 0.8333, 0.3527], ["H", 1.0, 0.3333, 0.3527], ["Ga", 0.9924, 0.5018, 0.0001], ["Ga", 0.1615, 0.8386, 0.9977], ["Ga", 0.9923, 0.0023, 0.0022], ["Ga", 0.1578, 0.3325, 0.9995], ["Ga", 0.3196, 0.6563, 0.9994], ["Ga", 0.3234, 0.1652, 0.9961], ["Ga", 0.4909, 0.4963, 0.0001], ["Ga", 0.6667, 0.8291, 0.0], ["Ga", 0.4944, 0.9963, 0.0054], ["Ga", 0.6618, 0.3275, 0.9985], ["Ga", 0.8263, 0.6615, 0.0037], ["Ga", 0.8194, 0.1601, 0.9978], ["N", 0.1631, 0.6705, 0.014], ["N", 0.3291, 0.0014, 0.0134], ["N", 0.1613, 0.1673, 0.0145], ["N", 0.3242, 0.497, 0.0146], ["N", 0.4928, 0.8257, 0.0115], ["N", 0.4937, 0.3284, 0.0124], ["N", 0.6598, 0.6623, 0.0159], ["N", 0.8258, 0.9997, 0.0154], ["N", 0.6588, 0.1628, 0.0151], ["N", 0.8247, 0.4947, 0.0157], ["N", 0.9941, 0.8341, 0.0135], ["N", 0.9885, 0.3302, 0.0128], ["Ga", 0.1661, 0.6673, 0.0567], ["Ga", 0.3314, 0.0009, 0.057], ["Ga", 0.1671, 0.1677, 0.057], ["Ga", 0.3321, 0.4993, 0.0572], ["Ga", 0.4991, 0.8308, 0.057], ["Ga", 0.4993, 0.3323, 0.0558], ["Ga", 0.6655, 0.6658, 0.0579], ["Ga", 0.8327, 0.0007, 0.0575], ["Ga", 0.6676, 0.168, 0.0577], ["Ga", 0.8322, 0.4986, 0.0578], ["Ga", 0.9998, 0.8338, 0.0571], ["Ga", 0.9984, 0.3327, 0.0562], ["N", 0.0, 0.5, 0.0713], ["N", 0.1667, 0.8333, 0.0713], ["N", 0.0, 0.0, 0.0713], ["N", 0.1667, 0.3333, 0.0713], ["N", 0.3333, 0.6667, 0.0713], ["N", 0.3333, 0.1667, 0.0713], ["N", 0.5, 0.5, 0.0713], ["N", 0.6667, 0.8333, 0.0713], ["N", 0.5, 0.0, 0.0713], ["N", 0.6667, 0.3333, 0.0713], ["N", 0.8333, 0.6667, 0.0713], ["N", 0.8333, 0.1667, 0.0713], ["Ga", 0.0, 0.5, 0.1144], ["Ga", 0.1667, 0.8333, 0.1144], ["Ga", 0.0, 0.0, 0.1144], ["Ga", 0.1667, 0.3333, 0.1144], ["Ga", 0.3333, 0.6667, 0.1144], ["Ga", 0.3333, 0.1667, 0.1144], ["Ga", 0.5, 0.5, 0.1144], ["Ga", 0.6667, 0.8333, 0.1144], ["Ga", 0.5, 0.0, 0.1144], ["Ga", 0.6667, 0.3333, 0.1144], ["Ga", 0.8333, 0.6667, 0.1144], ["Ga", 0.8333, 0.1667, 0.1144], ["N", 0.1667, 0.6667, 0.1285], ["N", 0.3333, 1.0, 0.1285], ["N", 0.1667, 0.1667, 0.1285], ["N", 0.3333, 0.5, 0.1285], ["N", 0.5, 0.8333, 0.1285], ["N", 0.5, 0.3333, 0.1285], ["N", 0.6667, 0.6667, 0.1285], ["N", 0.8333, 1.0, 0.1285], ["N", 0.6667, 0.1667, 0.1285], ["N", 0.8333, 0.5, 0.1285], ["N", 0.0, 0.8333, 0.1285], ["N", 1.0, 0.3333, 0.1285], ["Ga", 0.1667, 0.6667, 0.1717], ["Ga", 0.3333, 1.0, 0.1717], ["Ga", 0.1667, 0.1667, 0.1717], ["Ga", 0.3333, 0.5, 0.1717], ["Ga", 0.5, 0.8333, 0.1717], ["Ga", 0.5, 0.3333, 0.1717], ["Ga", 0.6667, 0.6667, 0.1717], ["Ga", 0.8333, 1.0, 0.1717], ["Ga", 0.6667, 0.1667, 0.1717], ["Ga", 0.8333, 0.5, 0.1717], ["Ga", 0.0, 0.8333, 0.1717], ["Ga", 1.0, 0.3333, 0.1717], ["N", 0.0, 0.5, 0.1858], ["N", 0.1667, 0.8333, 0.1858], ["N", 0.0, 0.0, 0.1858], ["N", 0.1667, 0.3333, 0.1858], ["N", 0.3333, 0.6667, 0.1858], ["N", 0.3333, 0.1667, 0.1858], ["N", 0.5, 0.5, 0.1858], ["N", 0.6667, 0.8333, 0.1858], ["N", 0.5, 0.0, 0.1858], ["N", 0.6667, 0.3333, 0.1858], ["N", 0.8333, 0.6667, 0.1858], ["N", 0.8333, 0.1667, 0.1858], ["Ga", 0.0, 0.5, 0.2289], ["Ga", 0.1667, 0.8333, 0.2289], ["Ga", 0.0, 0.0, 0.2289], ["Ga", 0.1667, 0.3333, 0.2289], ["Ga", 0.3333, 0.6667, 0.2289], ["Ga", 0.3333, 0.1667, 0.2289], ["Ga", 0.5, 0.5, 0.2289], ["Ga", 0.6667, 0.8333, 0.2289], ["Ga", 0.5, 0.0, 0.2289], ["Ga", 0.6667, 0.3333, 0.2289], ["Ga", 0.8333, 0.6667, 0.2289], ["Ga", 0.8333, 0.1667, 0.2289], ["N", 0.1667, 0.6667, 0.243], ["N", 0.3333, 1.0, 0.243], ["N", 0.1667, 0.1667, 0.243], ["N", 0.3333, 0.5, 0.243], ["N", 0.5, 0.8333, 0.243], ["N", 0.5, 0.3333, 0.243], ["N", 0.6667, 0.6667, 0.243], ["N", 0.8333, 1.0, 0.243], ["N", 0.6667, 0.1667, 0.243], ["N", 0.8333, 0.5, 0.243], ["N", 0.0, 0.8333, 0.243], ["N", 1.0, 0.3333, 0.243], ["H", 0.3333, 1.0, 0.2655], ["H", 0.1667, 0.1667, 0.2655], ["H", 0.3333, 0.5, 0.2655], ["H", 0.5, 0.8333, 0.2655], ["H", 0.6667, 0.6667, 0.2655], ["H", 0.6667, 0.1667, 0.2655], ["H", 0.8333, 0.5, 0.2655], ["H", 0.0, 0.8333, 0.2655], ["H", 1.0, 0.3333, 0.2655], ["N", 0.5495, 0.6795, 0.7648], ["Si", 0.5365, 0.0142, 0.8862], ["O", 0.229, 0.0021, 0.8308], ["Si", 0.1466, 0.1735, 0.946], ["N", 0.6502, 0.6319, 0.8127], ["Si", 0.6985, 0.1898, 0.9353], ["Si", 0.4163, 0.3266, 0.7736], ["N", 0.2847, 0.7684, 0.6995], ["Si", 0.6215, 0.855, 0.7543], ["N", 0.2436, 0.0144, 0.7088], ["N", 0.5422, 0.8211, 0.8278], ["Si", 0.1965, 0.4618, 0.9345], ["Si", 0.3961, 0.1719, 0.6933], ["Si", 0.9601, 0.5073, 0.7368], ["N", 0.471, 0.3305, 0.7081], ["N", 0.8163, 0.6839, 0.8649], ["N", 0.0745, 0.7292, 0.8565], ["Si", 0.2364, 0.0087, 0.7491], ["Si", 0.7345, 0.5768, 0.8359], ["Si", 0.1712, 0.9838, 0.6725], ["N", 0.5372, 0.108, 0.9174], ["Si", 0.6563, 0.6096, 0.7761], ["Si", 0.2368, 0.6148, 0.8211], ["O", 0.7561, 0.1812, 0.7123], ["O", 0.8442, 0.9832, 0.9116], ["N", 0.3755, 0.912, 0.8664], ["O", 0.8368, 0.5075, 0.7139], ["O", 0.8286, 0.9766, 0.6967], ["N", 0.9411, 0.2038, 0.6605], ["N", 0.0541, 0.6678, 0.7527], ["N", 0.7076, 0.3271, 0.958], ["Si", 0.875, 0.2644, 0.737], ["O", 0.368, 0.543, 0.7003], ["N", 0.0778, 0.9352, 0.7673], ["Si", 0.6616, 0.9865, 0.8216], ["O", 0.5586, 0.8862, 0.8966], ["N", 0.2957, 0.642, 0.7527], ["Si", 0.3415, 0.515, 0.8745], ["Si", 0.9774, 0.0682, 0.8898], ["Si", 0.4773, 0.4758, 0.6957], ["Si", 0.8255, 0.2183, 0.8684], ["Si", 0.3691, 0.5611, 0.7702], ["Si", 0.9817, 0.8101, 0.8706], ["O", 0.8158, 0.6808, 0.7645], ["O", 0.0728, 0.4598, 0.9143], ["N", 0.7561, 0.0968, 0.9584], ["N", 0.9857, 0.5473, 0.9604], ["Al", 0.4796, 0.7838, 0.8662], ["N", 0.3114, 0.1383, 0.6603], ["O", 0.4471, 0.3296, 0.9142], ["Al", 0.1956, 0.074, 0.8004], ["Si", 0.8277, 0.0538, 0.7787], ["N", 0.7223, 0.8261, 0.9605], ["N", 0.6554, 0.7895, 0.6603], ["Si", 0.8169, 0.989, 0.9461], ["N", 0.2551, 0.0188, 0.8985], ["N", 0.5666, 0.8518, 0.718], ["N", 0.9968, 0.973, 0.8614], ["N", 0.8329, 0.51, 0.91], ["Si", 0.6704, 0.663, 0.9484], ["N", 0.7133, 0.3176, 0.6639], ["O", 0.2457, 0.6083, 0.9572], ["O", 0.3118, 0.6808, 0.6512], ["Al", 0.0411, 0.3814, 0.6771], ["N", 0.3061, 0.3612, 0.8582], ["N", 0.8374, 0.0303, 0.8149], ["Si", 0.2179, 0.7466, 0.8743], ["Si", 0.7221, 0.5523, 0.8894], ["O", 0.9993, 0.8258, 0.9076], ["N", 0.4108, 0.3326, 0.8119], ["O", 0.4345, 0.1865, 0.8604], ["N", 0.5033, 0.6298, 0.8637], ["Si", 0.1871, 0.7078, 0.669], ["O", 0.7861, 0.6165, 0.9623], ["O", 0.0305, 0.0001, 0.6614], ["Al", 0.9429, 0.971, 0.7289], ["N", 0.1622, 0.3288, 0.9578], ["N", 0.4982, 0.5135, 0.6578], ["N", 0.3042, 0.3907, 0.7594], ["N", 0.5853, 0.4423, 0.7636], ["N", 0.1878, 0.7369, 0.9107], ["Si", 0.9732, 0.7709, 0.7521], ["N", 0.171, 0.8346, 0.9568], ["Si", 0.6789, 0.6538, 0.671], ["N", 0.3328, 0.5004, 0.9118], ["N", 0.8134, 0.2441, 0.9065], ["Si", 0.3079, 0.0254, 0.862], ["Si", 0.983, 0.0917, 0.8367], ["Si", 0.5274, 0.662, 0.8274], ["Al", 0.6555, 0.4618, 0.7266], ["Si", 0.4673, 0.4753, 0.9253], ["N", 0.1224, 0.187, 0.8132], ["O", 0.954, 0.8225, 0.7194], ["N", 0.0317, 0.5408, 0.6627], ["N", 0.6316, 0.021, 0.6619], ["O", 0.1939, 0.4, 0.6576], ["N", 0.6493, 0.9898, 0.7794], ["N", 0.1591, 0.8373, 0.6569], ["Si", 0.6602, 0.9086, 0.6847], ["Si", 0.9169, 0.419, 0.8989], ["O", 0.8013, 0.9193, 0.7548], ["N", 0.953, 0.1724, 0.8655], ["N", 0.6365, 0.5979, 0.914], ["O", 0.0775, 0.5053, 0.8149], ["N", 0.62, 0.4481, 0.8598], ["Si", 0.3566, 0.9335, 0.7132], ["Si", 0.1408, 0.6729, 0.9452], ["O", 0.1094, 0.1601, 0.9114], ["N", 0.341, 0.5417, 0.8094], ["N", 0.5063, 0.5399, 0.9607], ["N", 0.8072, 0.6328, 0.6573], ["Al", 0.1262, 0.2859, 0.7413], ["Al", 0.3852, 0.6979, 0.7176], ["Si", 0.454, 0.3344, 0.8496], ["O", 0.837, 0.5468, 0.8164], ["N", 0.0255, 0.4023, 0.719], ["Al", 0.8447, 0.5043, 0.6737], ["O", 0.8474, 0.3734, 0.7567], ["N", 0.64, 0.5988, 0.7064], ["O", 0.2632, 0.7512, 0.8012], ["Al", 0.3533, 0.5506, 0.6607], ["N", 0.903, 0.3967, 0.8622], ["N", 0.4922, 0.0916, 0.6998], ["Si", 0.267, 0.345, 0.8215], ["Si", 0.6555, 0.1624, 0.6833], ["Si", 0.9778, 0.102, 0.6812], ["N", 0.6649, 0.0884, 0.8537], ["Si", 0.2316, 0.7425, 0.7656], ["Al", 0.9681, 0.5432, 0.8368], ["N", 0.3224, 0.1542, 0.768], ["Al", 0.3929, 0.1556, 0.9221], ["Si", 0.8236, 0.4959, 0.9473], ["N", 0.3163, 0.9079, 0.7502], ["N", 0.2775, 0.143, 0.9558], ["Si", 0.1586, 0.8762, 0.9199], ["N", 0.9447, 0.1922, 0.7591], ["N", 0.0751, 0.1491, 0.7122], ["O", 0.9858, 0.0484, 0.9612], ["N", 0.2705, 0.6313, 0.8599]]}, "definitions": "The barrier for holes is the channel's valence edge less the insulator's, and that for electrons is the insulator's conduction edge less the channel's. By our own rule, the glass's valence edge passes over one filled level for every 20 anions, which in oxides usually puts it 0.2 to 0.7 eV under the highest, and with nitrogen can put it further. Its conduction edge passes over up to as many empty levels that are spread over fewer than ten atoms.", "run_times": ["r²SCAN and HSE06 on the channel's crystal (4 atoms): 11 s on 16 vCPUs (Intel Xeon).", "melt, quench and vibrations of the glass with PET-MAD, 6 runs (130 atoms): 995 to 1,104 s each on 4 vCPUs (Intel Xeon).", "r²SCAN relaxation of the glass in the DFT code, 6 runs (130 atoms): 115 to 200 s each on 16 vCPUs (Intel Xeon).", "levels of the glass in the DFT code, once with HSE06 and twice with dielectric-dependent PBE0, 6 runs (130 atoms): 174 to 273 s each on 16 vCPUs (AMD EPYC, Intel Xeon).", "melt and quench of the insulator on the channel with PET-MAD, 10 runs (307 atoms): 1,317 to 4,318 s each on 16 vCPUs (AMD EPYC).", "r²SCAN relaxation of the stack in the DFT code, 10 runs (397 atoms): 263 to 667 s each on 16 vCPUs (AMD EPYC, Intel Xeon)."]}